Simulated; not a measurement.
{"material": "ZnO with Cd on 25% of the cation sites, as a (0001) film at +1% biaxial strain", "series": ["ZnO with 12 X on cation sites, in a cell of 48 formula units, as a film at +1% strain: the element X changes", "ZnO with n Cd on cation sites, in a cell of 48 formula units, as a film at +1% strain: the number n changes", "ZnO with 12 Cd on cation sites, in a cell of 48 formula units, as a film: the strain changes"], "method": "Plane-wave PAW DFT in our DFT code, with static nuclei, in a neutral periodic cell of 48 formula units, Zn36Cd12O48. Structures were searched with the learned potential PET-MAD, which also proposed the steps, and relaxed on r²SCAN+rVV10's forces at the k-point (¼, ¼, ¼). Values in r²SCAN, PBEsol and LDA are each relaxed again in that functional, on its own lattice, and HSE06's are single points on the r²SCAN+rVV10 structures. Energies, gaps and charges are taken on four k-points that include Γ, after a search for lower electronic states, which also tries spin in the main method, and in the others if the gap is narrow. A gap is between the last filled and the first empty level there, a defect's included. The smooth cutoff is centred at 570 eV, or 510 eV in HSE06. The film is a bulk cell with no surfaces, whose plane is held at this strain from the same composition's stress-free wurtzite phase (positive is tensile). Its height is free. The cations are in one fixed quasi-random arrangement. Coordinations are Hoppe's effective ones, with their weighted bond lengths. The dopants' and vacancies' sites aren't searched again in the reversed state, so it can differ in energy. Uniform reversal is a climbing elastic band on which the columns of atoms along c are held in step. The atoms are otherwise free. A barrier is its top over the starting state. That top wasn't tested for a second unstable direction, so a lower way may lie beside it. The polarisation is half the charge that a reversal moves along c, by Berry phases. Those phases, and the images' and the reversed state's energies, are at (¼, ¼, ¼). The steepest slope is the field along c at which the band's own path would run downhill throughout. Nothing is relaxed in a field, so it only estimates the intrinsic coercive field. Real films switch by nuclei and moving walls, at lower fields. The free path holds no atoms, and its barrier depends on the cell's size. It was searched with PET-MAD, on which its way between the saddles rests. The other methods have only the saddle that is highest in the main one.", "known_errors": ["The checks against measurements give mean differences, for r²SCAN+rVV10 unless another method is named. Our marks were set beforehand. A value's is in brackets, and changes between compositions or stresses have to be within 50% of their size, with 80% going the right way.", "The polarisation, against the remanent one of AlScN, AlBN, AlYN, AlGdN, GaScN and ZnMgO films: 7% off on 15 values (mark 10%); the changes are 37% off; 6 of 6 go the right way. This met our marks.", "The steepest slope of a uniform reversal's energy against its polarisation, in stress-free cells, against alloy films' coercive fields: 4.0 times as large on 9 values (mark 50%). This missed our marks. In clamped AlScN it's 6 times. Films switch by nuclei and moving walls.", "That slope's relative changes, against those of coercive fields: the changes are 39% off; 12 of 14 go the right way. This met our marks.", "Barriers have no measured values. Other dopants weren't checked, nor the effects of vacancies.", "VASP's r²SCAN+rVV10 differs by 1% on 6 barriers (of 228 meV per formula unit on average).", "In undoped crystals, on 24 barriers (of 409 meV per formula unit on average), the differences from the RPA are 3% for r²SCAN+rVV10, 4% for r²SCAN, 8% for PBEsol, 4% for LDA and 2% for HSE06.", "The free path is searched twice, the second time harder, and the lower sound one is kept. ", "Our DFT code warns that the Berry phases' mesh is coarse, but 2×2×4 k-points changed 7 polarisations by 0.2% at most.", "Another quasi-random arrangement of the dopants changed 12 uniform barriers by 4% on average, and 19 meV per formula unit at most."], "starting_state": {"r²SCAN+rVV10": {"a_A": 3.353, "c_A": 5.237, "c_over_a": 1.562, "mean_u": 0.3888, "least_and_most_buckling_of_a_column_A": [0.38, 0.66], "volume_per_cation_site_A3": 25.49, "by_element": {"Zn": {"coordination": 4.0, "bond_A": 1.979, "bader_charge_e": 1.29}, "Cd": {"coordination": 4.0, "bond_A": 2.184, "bader_charge_e": 1.21}, "O": {"coordination": 3.8, "bond_A": 2.01, "bader_charge_e": -1.27}}, "mean_stress_in_the_plane_GPa": 1.7}, "gap_eV": {"r²SCAN+rVV10": 0.78, "HSE06": 2.02}}, "uniform_reversal": {"by the layered hexagonal structure": {"motion": "Each buckled layer flattens, and buckles the other way.", "barrier_meV_per_formula_unit": {"r²SCAN+rVV10": 179.9, "r²SCAN": 181.9, "PBEsol": 183.2, "LDA": 196.9, "HSE06": 217.2}, "polarisation_uC_per_cm2": {"r²SCAN+rVV10": 74.3, "r²SCAN": 74.1, "PBEsol": 75.3, "LDA": 77.3}, "steepest_slope_as_a_field_there_and_back_MV_per_cm": {"r²SCAN+rVV10": [21.6, 21.7], "r²SCAN": [21.7, 21.8], "PBEsol": [21.7, 21.9], "LDA": [23.4, 23.6]}, "reversed_state's_energy_meV_per_formula_unit": {"r²SCAN+rVV10": 0.8, "r²SCAN": 0.8, "PBEsol": 0.6, "LDA": 0.7}, "r²SCAN+rVV10": {"anions'_mean_travel_against_the_cations_A": 1.164, "effective_charge_of_an_anion_over_that_travel_e": -2.03, "images": {"charge_switched_uC_per_cm2": [0.0, 4.7, 12.7, 25.0, 40.5, 57.2, 74.4, 91.2, 107.5, 122.9, 135.4, 143.7, 148.7], "energy_meV_per_formula_unit": [0.0, 7.2, 30.0, 70.0, 121.1, 163.9, 180.4, 164.6, 123.0, 72.2, 31.4, 8.0, 0.8], "largest_force_left_eV_per_A": 0.04}}, "top": {"r²SCAN+rVV10": {"a_A": 3.353, "c_A": 4.861, "c_over_a": 1.45, "mean_u": 0.5, "least_and_most_buckling_of_a_column_A": [0.0, 0.0], "volume_per_cation_site_A3": 23.66, "by_element": {"Zn": {"coordination": 3.3, "bond_A": 1.903, "bader_charge_e": 1.3}, "Cd": {"coordination": 4.1, "bond_A": 2.151, "bader_charge_e": 1.23}, "O": {"coordination": 3.2, "bond_A": 1.942, "bader_charge_e": -1.28}}, "mean_stress_in_the_plane_GPa": -14.1}, "gap_eV": {"r²SCAN+rVV10": 0.95, "HSE06": 2.23}}}}, "lowest_free_path_found": {"search": "PET-MAD relaxed 10 paths, towards 1 reversed state. The one that was kept, by its r²SCAN+rVV10 top, began as the route by the layered hexagonal structure, taken by single columns. It has 16 high summits in PET-MAD, of which r²SCAN+rVV10 refined 1.", "barrier_meV_per_formula_unit": {"r²SCAN+rVV10": 54.0, "r²SCAN": 49.1, "PBEsol": 48.0, "LDA": 54.4, "HSE06": 47.3}, "r²SCAN+rVV10": {"barrier_eV_per_cell": 2.59, "barrier_over_the_lowest_uniform_one": 0.3, "columns_at_the_top": {"under a fifth of the way": 16, "on their way": 1, "over four fifths of the way": 7}}, "top": {"r²SCAN+rVV10": {"a_A": 3.353, "c_A": 5.294, "c_over_a": 1.579, "mean_u": 0.4603, "least_and_most_buckling_of_a_column_A": [-0.65, 0.69], "volume_per_cation_site_A3": 25.77, "by_element": {"Zn": {"coordination": 3.9, "bond_A": 1.969, "bader_charge_e": 1.29}, "Cd": {"coordination": 4.0, "bond_A": 2.183, "bader_charge_e": 1.22}, "O": {"coordination": 3.7, "bond_A": 2.001, "bader_charge_e": -1.27}}, "mean_stress_in_the_plane_GPa": 0.0}, "gap_eV": {"r²SCAN+rVV10": 0.8, "HSE06": 2.06}}}, "changes": {"from": "ZnO with Cd on 25% of the cation sites, as a (0001) film at 0% biaxial strain", "the barrier to uniform reversal by the layered hexagonal structure, in meV per formula unit": {"r²SCAN+rVV10": -37.4, "r²SCAN": -44.8, "PBEsol": -42.7, "LDA": -45.0, "HSE06": -67.5, "methods_agree_on_the_sign": "yes"}, "the barrier on the lowest free path found, in meV per formula unit": {"r²SCAN+rVV10": -6.1, "r²SCAN": -5.2, "PBEsol": -4.2, "LDA": -5.2, "HSE06": -3.5, "methods_agree_on_the_sign": "yes"}, "the polarisation that reverses by the layered hexagonal structure, in μC/cm²": {"r²SCAN+rVV10": -4.8, "r²SCAN": -4.5, "PBEsol": -4.3, "LDA": -4.7, "methods_agree_on_the_sign": "yes"}}, "r²SCAN+rVV10_structure_at_the_top_by_the_layered_hexagonal_structure": {"cell_A": [[10.058, 0.0, 0.0], [0.0, 11.614, 0.0], [0.0, 0.0, 9.721]], "fractional_positions": {"Zn": "0.9968 0.0106 0.9762; 0.1505 0.2557 0.9727; 0.9982 0.1652 0.2288; 0.1639 0.4104 0.2288; 0.9957 0.0024 0.4704; 0.1545 0.2486 0.4734; 0.9867 0.1662 0.7174; 0.1539 0.4154 0.7144; 0.0012 0.4968 0.9658; 0.0010 0.6726 0.2244; 0.1661 0.9261 0.2204; 0.9961 0.5053 0.4762; 0.1583 0.7537 0.4721; 0.9913 0.6656 0.7193; 0.1592 0.9220 0.7266; 0.3275 0.1752 0.2240; 0.5049 0.4050 0.2216; 0.5073 0.2451 0.4740; 0.3283 0.4894 0.9693; 0.4995 0.7327 0.9708; 0.4985 0.9251 0.2308; 0.5028 0.7495 0.4733; 0.5081 0.9117 0.7127; 0.8348 0.2545 0.9763; 0.6664 0.1602 0.2254; 0.6746 0.9992 0.4738; 0.8293 0.2500 0.4698; 0.6769 0.1571 0.7220; 0.8396 0.4137 0.7196; 0.6767 0.5041 0.9708; 0.8331 0.7486 0.9698; 0.8388 0.9211 0.2282; 0.6769 0.5031 0.4691; 0.8342 0.7522 0.4737; 0.6751 0.6712 0.7188; 0.8410 0.9164 0.7172", "Cd": "0.1577 0.7529 0.9741; 0.3450 0.0051 0.9731; 0.5056 0.2562 0.9695; 0.3341 0.0032 0.4736; 0.3229 0.1681 0.7238; 0.5138 0.4193 0.7177; 0.3260 0.6567 0.2234; 0.3351 0.4929 0.4729; 0.3265 0.6701 0.7225; 0.6727 0.9874 0.9736; 0.8457 0.4167 0.2228; 0.6663 0.6724 0.2204", "O": "0.9999 0.0040 0.2262; 0.1588 0.2478 0.2236; 0.9935 0.1654 0.4759; 0.1477 0.4108 0.4674; 0.9983 0.0053 0.7205; 0.1425 0.2551 0.7231; 0.9930 0.1708 0.9706; 0.1623 0.4172 0.9760; 0.0207 0.5135 0.2222; 0.1565 0.7636 0.2237; 0.9978 0.6669 0.4777; 0.1522 0.9153 0.4686; 0.9974 0.5030 0.7199; 0.1449 0.7599 0.7224; 0.9826 0.6552 0.9662; 0.1568 0.9313 0.9782; 0.3342 0.0079 0.2259; 0.5013 0.2413 0.2266; 0.3298 0.1880 0.4674; 0.5232 0.4096 0.4718; 0.3348 0.9834 0.7206; 0.5152 0.2364 0.7160; 0.3160 0.1831 0.9804; 0.5046 0.4368 0.9667; 0.3364 0.4755 0.2215; 0.4907 0.7662 0.2403; 0.3281 0.6783 0.4736; 0.5162 0.9141 0.4852; 0.3193 0.4872 0.7213; 0.5135 0.7482 0.7038; 0.3374 0.6542 0.9726; 0.5000 0.8912 0.9581; 0.6685 0.9951 0.2247; 0.8315 0.2368 0.2339; 0.6689 0.1618 0.4659; 0.8362 0.4155 0.4741; 0.6736 0.9953 0.7227; 0.8277 0.2524 0.7124; 0.6822 0.1663 0.9813; 0.8367 0.4154 0.9686; 0.6580 0.4928 0.2080; 0.8469 0.7603 0.2337; 0.6701 0.6650 0.4698; 0.8355 0.9166 0.4741; 0.6915 0.5114 0.7319; 0.8346 0.7550 0.7099; 0.6706 0.6687 0.9697; 0.8571 0.9060 0.9713"}}, "run_times": ["one route's r²SCAN+rVV10 relaxations and elastic bands in our DFT code, with starts and steps from PET-MAD (96 atoms): 880 s on 4 vCPUs (AMD EPYC).", "a search for paths with PET-MAD, and its r²SCAN+rVV10 saddles in our DFT code (96 atoms): 2,021 s on 8 vCPUs (AMD EPYC).", "a search for paths with PET-MAD, and its r²SCAN+rVV10 saddles in our DFT code (96 atoms): 5,603 s on 16 vCPUs (AMD EPYC 9755).", "r²SCAN+rVV10 single points in our DFT code, with a search for lower electronic states and Bader charges (96 atoms): 394 s on 8 vCPUs (AMD EPYC).", "the phases, bands and saddle relaxed again in r²SCAN, in our DFT code, with steps from PET-MAD (96 atoms): 546 s on 8 vCPUs (AMD EPYC 9755).", "r²SCAN single points in our DFT code, with a search for lower electronic states (96 atoms): 150 s on 8 vCPUs (AMD EPYC 9755).", "the phases, bands and saddle relaxed again in PBEsol, in our DFT code, with steps from PET-MAD (96 atoms): 598 s on 8 vCPUs (AMD EPYC 9755).", "PBEsol single points in our DFT code, with a search for lower electronic states (96 atoms): 721 s on 8 vCPUs (AMD EPYC 9755).", "the phases, bands and saddle relaxed again in LDA, in our DFT code, with steps from PET-MAD (96 atoms): 508 s on 8 vCPUs (AMD EPYC 9755).", "LDA single points in our DFT code, with a search for lower electronic states (96 atoms): 707 s on 8 vCPUs (AMD EPYC 9755).", "HSE06 single points in our DFT code, with a search for lower electronic states (96 atoms): 66 s on one H100.", "r²SCAN+rVV10 single points in our DFT code, with a search for lower electronic states and Berry phases (96 atoms): 142 s on 8 vCPUs (AMD EPYC).", "r²SCAN single points in our DFT code, with a search for lower electronic states and Berry phases (96 atoms): 224 s on 8 vCPUs (AMD EPYC 9755).", "PBEsol single points in our DFT code, with a search for lower electronic states and Berry phases (96 atoms): 172 s on 8 vCPUs (AMD EPYC 9755).", "LDA single points in our DFT code, with a search for lower electronic states and Berry phases (96 atoms): 216 s on 8 vCPUs (AMD EPYC 9755)."]}